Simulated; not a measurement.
{"formula": "As2Te3", "space_group": "C2/m", "property": "the elastic constants, and the bulk, shear and Young's moduli", "method": {"name": "small strains, starting from the crystal as relaxed in revPBE+D3", "program": "our DFT code", "run_in": "revPBE+D3", "as_run": ["Our DFT code strained the relaxed crystal, in revPBE+D3."], "in_general": "The cell is strained slightly along each independent direction, its atoms are relaxed, and the elastic constants are read from the stresses, in the ground state's own method and magnetic order. The moduli are Hill's means for a dense polycrystal at 0 K. They say how a perfect crystal gives at first, and nothing of when it yields or breaks. Our DFT code, VASP or ABINIT gives the forces and stresses, and our own scripts fit the constants to them. Outside our DFT code they also relax the atoms, and they correct VASP's stress for its cutoff."}, "notes": ["Our DFT code strained the relaxed crystal, in revPBE+D3."], "caution": "Some of these results are doubtful; see the notes after them.", "values": {"bulk_modulus_in_GPa": 42, "shear_modulus_in_GPa": 31, "Young's_modulus_in_GPa": 75}, "structure": {"cell": {"a": 13.853, "b": 4.008, "c": 9.568, "beta": 96.35}, "sites": [["As", "4i", 0.1116, 0, 0.452], ["As", "4i", 0.3018, 0, 0.859], ["Te", "4i", 0.1192, 0, 0.9574], ["Te", "4i", 0.2821, 0, 0.3422], ["Te", "4i", 0.4761, 0, 0.7165]], "relaxed_in": "revPBE+D3", "starting_structure": "a measured one from the Crystallography Open Database"}, "notes_on_the_results": {"notes": ["Elastic constants in GPa (atoms relaxed under strains of about 2%, x along a and y in the plane of a and b): C₁₁ = 81.5, C₁₂ = 8.6, C₁₃ = 17.5, C₂₂ = 107, C₂₃ = 42.2, C₃₃ = 62.1, C₄₄ = 62.7, C₅₅ = 36.8, C₆₆ = 26.8, C₁₅ = −18.8, C₂₅ = 22.0, C₃₅ = 5.7, C₄₆ = 19.5.", "A polycrystal, by Hill's mean: bulk modulus 42.0 GPa, shear modulus 31.4 GPa, Young's modulus 75.5 GPa, Poisson's ratio 0.20. The crystal is so anisotropic that the mean is only a rough guide, since Reuss's and Voigt's bounds put the shear modulus between 25.5 and 37.4 GPa.", "A strain moves atoms by up to 0.08 Å, so a constant may depend on the strain's size."]}, "run_times": {"this_calculation": ["Our DFT code, revPBE+D3 relaxation in a fixed cell for the elastic constants, 9 runs (10 atoms, 1,176 k-points): from 39 s (3 steps) to 7.0 min (6 steps) on 16 vCPUs, summing to 26 min.", "Our DFT code, revPBE+D3 single point for the elastic constants (10 atoms, 1,176 k-points): 35 s on 16 vCPUs (Intel Xeon).", "Together these used 7.0 vCPU-hours."]}}